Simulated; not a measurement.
{"formula": "PbHoCuSe3", "space_group": "Pnma", "property": "lattice thermal conductivity", "of": {"temperature_K": 300}, "method": {"name": "the phonons' Boltzmann equation with three-phonon, four-phonon and isotope scattering, and wave-like tunnelling between branches, on forces from r²SCAN", "program": "Our DFT code, phono3py 4.13 and FourPhonon 1.3, with our own scripts for the force constants", "known_error": "In our tests near 300 K, some in PBEsol, crystals that were too anharmonic for this method or had imaginary modes came out at 0.3 to 4 times the measured value."}, "notes": ["The crystal is taken as perfectly ordered, and any mixing of its elements on one kind of site, as in a solid solution, would usually lower the conductivity, and greatly if their masses differ widely.", "Wavevectors q are in the reciprocal axes of the conventional cell.", "The vibrations are calculated without spin–orbit coupling, which can shift them with such heavy atoms.", "Our tests of these vibrations against measurement had no crystal with a partly filled 4f shell in the core.", "The remaining notes are on the crystal's structure and ground state.", "Ho is calculated as trivalent, with its 4f electrons held in the core, so their moment and levels are left out. Its PAW file is pslibrary's, regenerated with an added f projector that was set by agreement with VASP.", "r²SCAN puts Cu's and Ag's filled d levels too high, so such a compound's gap is typically 0.6 to 1.1 eV too narrow, and can close.", "With spin–orbit coupling a gap in r²SCAN is usually too narrow, so it needn't be nearer the real one than the gap without.", "The ground state's values with spin–orbit coupling are our DFT code's without it, plus the changes that VASP finds in r²SCAN, since our DFT code can't add it with our PAW files that hold 4f electrons in the core."], "caution": "Some of these results are doubtful; see the notes after them.", "values": {"conductivity_W_per_m_K": null}, "structure": {"cell": {"a": 10.564, "b": 4.041, "c": 13.549}, "sites": [["Pb", "4c", 0.2231, 0.25, 0.0042], ["Ho", "4c", 0.4799, 0.25, 0.2432], ["Cu", "4c", 0.2638, 0.25, 0.7212], ["Se", "4c", 0.0873, 0.25, 0.6073], ["Se", "4c", 0.2336, 0.25, 0.329], ["Se", "4c", 0.4534, 0.25, 0.6158]], "relaxed_in": "r²SCAN", "starting_structure": "a calculated one from the Materials Project"}, "ground_state": {"method": "r²SCAN", "program": "our DFT code", "energy_above_hull_meV_per_atom": 0, "magnetic_order_without_4f_moments": "none"}, "notes_on_the_results": {"notes": ["The conductivity isn't settled, since at 300 K the calculated widths of its phonons are on average 8.2% of their frequencies, and we trust this perturbation theory only up to 8%. Without four-phonon scattering, whose calculated rates are unsure once they are so high, the mean width would be 5.1%. The fitted force constants give no imaginary phonon.", "The solution itself came to 0.43 W/(m K), as a mean over directions. That and the figures below may be far off, and count as no values. In our tests, crystals that were too anharmonic mostly came out at 0.4 to 0.9 times their measured conductivities, but CuI at 4 times. The force constants were fitted to the forces in 58 randomly displaced supercells, with Born charges found by perturbation theory in our DFT code with r²SCAN.", "By direction, the solution came to 0.43 W/(m K) along a, 0.63 along b and 0.25 along c.", "The heat capacity is 1.67 MJ/(m³ K). In displacements as large as classical thermal motion's, the cubic forces are 23% of the harmonic ones. The strongest bonds set that figure, which says little of a loosely held atom. Over all the modes, most of which carry little heat, the phonons' widths are on average 8.2% of their frequencies, and would be 5.1% without four-phonon scattering. Four-phonon collisions make 26% of the scattering of those that carry the heat.", "Half of the heat is carried by phonons below 41 cm⁻¹, and nine tenths below 107, in a spectrum that reaches 202. Half is carried by free paths of over 1.8 nm, in modes that hold 3.1% of the heat capacity. Half is carried by phonons that are faster than 1.3 km/s, and half by those that live longer than 1.6 ps. These medians follow whichever modes still carry the heat, so more scattering can raise them. Those figures are of the mean over directions. In the worst one, half of the heat is carried by modes that hold 0.06% of the heat capacity, and the carriers' velocities have a median component that way of 1.2 km/s, and their lifetimes a median of 12 ps. In the best, those are 2.6%, 1.1 km/s and 1.5 ps.", "By frequency, in steps of 20 cm⁻¹ from zero, the shares of the heat are 25, 24, 15, 10, 13, 5, 3 and 2%, with 3% above 160. By branch, counted from the lowest at each wavevector, the first 6 carry 10, 13, 6, 2, 4 and 7%, and the other 66 together 59%.", "These are the 8 modes with the largest shares of the heat on this mesh of 325 wavevectors, each with its number of equivalent wavevectors, its frequency, speed and lifetime, and their joint share: branch 3 at q = (0, 0, 1/5), ×2, 15 cm⁻¹, 2.8 km/s, 22 ps, 3.9%; branch 2 at q = (0, 1/13, 1/5), ×4, 14 cm⁻¹, 1.7 km/s, 22 ps, 3.6%; branch 6 at q = (1/5, 0, 0), ×2, 20 cm⁻¹, 2.4 km/s, 14 ps, 2.9%; branch 2 at q = (1/5, 0, 1/5), ×4, 13 cm⁻¹, 1.5 km/s, 19 ps, 2.2%; branch 1 at q = (0, 1/13, 0), ×2, 11 cm⁻¹, 1.7 km/s, 20 ps, 1.9%; branch 1 at q = (0, 1/13, 1/5), ×4, 13 cm⁻¹, 1.5 km/s, 12 ps, 1.5%; branch 2 at q = (0, 1/13, 0), ×2, 13 cm⁻¹, 2.0 km/s, 10 ps, 1.4%; branch 1 at q = (1/5, 1/13, 1/5), ×8, 17 cm⁻¹, 1.5 km/s, 6.4 ps, 1.4%. The modes nearest Γ also stand for the longer waves that the mesh misses, so their shares, and those of the lowest frequencies, depend on the mesh. The four-phonon rates are sampled at random, so the lifetime and share of a mode that is scattered mostly that way can be far off.", "It would be 29% higher without four-phonon scattering, the same with one isotope of each element, and 1% lower by relaxation times, which treat every collision as resisting the flow. Tunnelling between modes gives 39% of it, or 0.17 W/(m K), which is left out of the shares of the heat above. Our own correction for the longest sound waves, which phono3py's mesh samples poorly, gives 6% of the conductivity. In grains of 100 nm, whose walls scatter every phonon, it is 0.41 W/(m K), or 95% as much. That includes 0.17 W/(m K) of tunnelling, which was calculated again with the walls' scattering added to the modes' widths. Of the heat in those grains, tunnelling aside, half is carried below 45 cm⁻¹ and nine tenths below 108, and the lowest three branches carry 25%. With tunnelling, the conductivity within such a grain is 0.41 W/(m K) along a, 0.60 along b and 0.22 along c. Tunnelling isn't calculated again for the mean values without four-phonon scattering and with one isotope of each element, but is held at 0.17 W/(m K).", "By the fitted force constants, the lowest optical mode at Γ is 15 cm⁻¹, moving the atoms mostly along b, with 96% of its kinetic energy on Pb; and the lowest mode of the waves that double the cell, at q = (0, 0, 1/2), is 15 cm⁻¹, moving the atoms mostly along b, with 94% of its kinetic energy on Pb. Under 40 cm⁻¹ the fit can be off by tens of cm⁻¹, and can hide a weak instability. A mode can be low because its atoms are heavy, so these shares needn't show which atom is held most loosely.", "At 300 K its phonons are strongly damped. Heat then also shifts their frequencies, which is left out, and can change the value by a third or more. The 4f levels of Ho, which scatter phonons and hold heat in a real crystal, are left out.", "A separate calculation of its harmonic spectrum, by frozen waves, found no imaginary mode at its own wavevectors.", "The remaining notes are on the crystal's structure and ground state.", "The ground state's band edges weren't searched for again with spin–orbit coupling, so its gap with that may be too wide."]}, "run_times": {"this_property": ["Drawing of randomly displaced supercells: 1 s on 4 vCPUs (Intel Xeon).", "Our DFT code, r²SCAN single point, 62 runs: from 17 s (120 atoms, 2 k-points) to 2.8 min (120 atoms, 12 k-points) on 16 vCPUs, summing to 57 min.", "Our DFT code, r²SCAN DFPT permittivity and Born charges with their ground state (24 atoms, 32 k-points, 224-point k-mesh for the field's response in a reduced basis): 23 min on 32 vCPUs (Intel Xeon).", "phono3py and FourPhonon, phonon Boltzmann transport with three-phonon scattering and randomly sampled four-phonon processes, after a fit of force constants to given forces (24 atoms, 325 three-phonon q-points): 4.6 min on 16 vCPUs (AMD EPYC).", "Together these used 29 vCPU-hours."]}}